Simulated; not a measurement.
{"formula": "C4H5N3S", "space_group": "P2_1/c", "property": "relaxed structure and formation energy", "method": {"name": "r²SCAN+rVV10", "program": "dft", "known_error": "On molecular and organic crystals with hydrogen in our tests, none with a Hubbard U, it put 14 formation energies 0.1 eV per atom below their measured enthalpies, and made volumes 5% too small, on average. Its competing phases and elements may have used any of our builds. Put on one zero, their energies agreed within 0.13 meV per atom in nine of ten, but about one magnetic run in fifty ended in another state."}, "notes": ["The hull is built from a list of measured and predicted phases of these elements, in the same method. Most of those were relaxed by a learned potential and then loosely by DFT, which in a few left the potential's cell as it was.", "The formation energy leaves out zero-point energy, which matters with so much hydrogen.", "The cohesive energy is relative to free atoms, and not to free molecules.", "An organic compound can lie far above the hull and still keep, since its bonds change only over high barriers.", "The groups are judged by their atoms' distances, and leave out bonds to metals.", "A label such as C1 counts that element's sites, in the structure's order.", "The formation energy is relative to graphite, H₂ molecules, N₂ molecules and orthorhombic S₈.", "In a crystal of molecules, the gap in r²SCAN+rVV10 was typically 35 to 45% narrower than by G₀W₀ in our tests."], "values": {"formation_energy_eV_per_atom": 0.102, "energy_above_hull_meV_per_atom": 316, "cohesive_energy_eV_per_atom": 4.51, "band_gap_eV": 2.53, "gap_is_direct": false, "least_direct_gap_eV": 2.56, "density_g_per_cm3": 1.53, "volume_Å3_per_atom": 10.63, "magnetic_order": "none", "covalent_groups_of_non_metals_per_formula_unit": {"C4H5N3S": 1}, "dimensions_of_bonding": 0, "is_polar": false, "nearest_neighbours_Å": {"C–H": 1.08, "C–N": 1.32, "C–S": 1.74}, "neighbours": {"C1 and C2": "1 H at 1.08 to 1.09 Å, 1 N at 1.32 to 1.33 Å and 1 C at 1.40 Å (N–C–C 121°)", "C3": "2 N at 1.34 Å (126° apart) and 1 S at 1.74 Å", "C4": "3 H at 1.09 Å and 1 S at 1.80 Å", "H1, H2, H3, H4 and H5": "1 C at 1.08 to 1.09 Å", "N1 and N3": "1 C at 1.33 to 1.34 Å and 1 N at 1.33 Å (C–N–N 117 to 119°)", "N2": "2 C at 1.32 and 1.34 Å (115° apart)", "S": "2 C at 1.74 and 1.80 Å (102° apart)"}, "lowest_mixture_of_other_formulas": [{"formula": "C3H6N6", "space_group": "P2_1/c", "share_of_atoms": 0.449, "formation_energy_eV_per_atom": -0.23}, {"formula": "C", "share_of_atoms": 0.218}, {"formula": "(NH4)2S5", "space_group": "P2_1/c", "share_of_atoms": 0.192, "formation_energy_eV_per_atom": -0.3, "structure_is_from": "the Materials Project"}, {"formula": "(NH4)2S", "space_group": "Fm-3m", "share_of_atoms": 0.141, "formation_energy_eV_per_atom": -0.377, "structure_is_from": "OQMD"}], "energy_above_that_mixture_meV_per_atom": 316}, "measured": ["Measured at 150 K: a = 7.808 Å, b = 7.056 Å, c = 11.403 Å and β = 112.45° (Palmer et al., Acta Crystallographica C, 1998; COD 2007155). The relaxed volume is 4.8% smaller. In the measured cell, the relaxed fractional coordinates put every atom but H within 0.15 Å of its measured place, and every H within 0.30 Å. A measured place of H is often rough, above all where it was found with X-rays, which hardly see H and put it too near the atom that it is bonded to.", "Measured: volume 11.17 Å³/atom (150 K, diffraction)."], "structure": {"cell": {"a": 7.613, "b": 6.989, "c": 11.299, "beta": 113.19}, "sites": [["C", "4e", 0.0799, 0.1764, 0.1196], ["C", "4e", 0.1048, 0.2164, 0.7295], ["C", "4e", 0.2445, 0.5097, 0.1546], ["C", "4e", 0.422, 0.7391, 0.5488], ["H", "4e", 0.0125, 0.0368, 0.1024], ["H", "4e", 0.0584, 0.2324, 0.3032], ["H", "4e", 0.2944, 0.7366, 0.4599], ["H", "4e", 0.4935, 0.601, 0.5644], ["H", "4e", 0.5206, 0.6504, 0.0452], ["N", "4e", 0.1339, 0.2444, 0.0296], ["N", "4e", 0.1875, 0.047, 0.7476], ["N", "4e", 0.218, 0.0849, 0.5459], ["S", "4e", 0.3618, 0.7293, 0.1861]], "relaxed_in": "r²SCAN+rVV10", "before_relaxation": {"source": "a measured one from the Crystallography Open Database", "space_group": "P2_1/c", "cell": {"a": 7.808, "b": 7.056, "c": 11.403, "beta": 112.45}, "sites": [["C", "4e", 0.0886, 0.1743, 0.1242], ["C", "4e", 0.1184, 0.2197, 0.7336], ["C", "4e", 0.2466, 0.5039, 0.1536], ["C", "4e", 0.4028, 0.7398, 0.5399], ["H", "4e", 0.0356, 0.053, 0.1116], ["H", "4e", 0.082, 0.233, 0.297], ["H", "4e", 0.295, 0.747, 0.468], ["H", "4e", 0.465, 0.628, 0.55], ["H", "4e", 0.499, 0.67, 0.042], ["N", "4e", 0.1359, 0.2389, 0.0326], ["N", "4e", 0.197, 0.0519, 0.7494], ["N", "4e", 0.218, 0.0897, 0.5465], ["S", "4e", 0.3578, 0.7243, 0.1811]]}}, "notes_on_the_results": {"notes": ["DFT reaches this structure both by itself and after a learned potential has taken the relaxation's first steps. No distortion of lower symmetry was looked for, except any that an order of spins or orbitals brings, so the crystal may be unstable against one.", "The strongest bonds, judged by their lengths, form separate C₄H₅N₃S groups, and the shortest contact between those is H–H at 2.06 Å. Between atoms other than H it is C–N at 3.25 Å.", "Another structure of this formula, a measured one (COD 2226802) in space group P-1, made of separate C₄H₅N₃S molecules whose atoms are bonded differently, lies 107 meV per atom below the crystal. That structure has a formation energy of −0.005 eV per atom and 10.4 Å³ per atom, and is listed with 26 atoms in its primitive cell. On its own mesh of k-points, that structure's gap is 4.0 eV in r²SCAN+rVV10.", "The relaxed crystal is itself among the listed phases, and the Materials Project or the COD lists a sample in its space group.", "No moments survive from a start with parallel spins.", "The band gap is indirect, from a point near k = (0, 0.08, 0) to the zone-boundary point k = (0.5, 0, 0). The least direct gap lies at the zone-boundary point k = (0.5, 0, 0). Here k is in the reciprocal axes of the conventional cell."]}, "run_times": {"relaxation_and_ground_state": ["The learned potential PET-MAD, first guess at the structure, which DFT may not use (52 atoms): 19 s on 4 vCPUs (AMD EPYC).", "r²SCAN+rVV10 single point, 2 runs (52 atoms, 18 k-points, spin-polarised): 6 s each on 16 vCPUs (AMD EPYC).", "r²SCAN+rVV10 relaxation, 4 runs (52 atoms): from 11 s (12 k-points, 13 steps) to 43 s (18 k-points, 18 steps) on 16 vCPUs, summing to 86 s.", "r²SCAN+rVV10 single point with band energies, 3 runs (52 atoms, 18 k-points): from 5 s (bands at 20 k-points) to 9 s (bands at 56 k-points) on 16 vCPUs, summing to 21 s.", "Together these used 33 vCPU-minutes."]}}